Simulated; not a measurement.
{"formula": "HfMoAl", "space_group": "Imma", "property": "plasma frequency and Fermi velocity", "method": {"name": "r²SCAN", "program": "The DFT code and BoltzTraP2 26.3.1", "known_error": "In our tests on 28 metals, its plasma frequencies missed the measured ones by 13% in the median and were mostly too high, most of all in the magnets Fe and FeSn, at 1.7 and 2.6 times the measured."}, "notes": ["BoltzTraP2 interpolated the bands from 795 irreducible k-points. The sums over the Fermi surface are at 300 K, without spin–orbit coupling. The plasma frequency is Drude's, unscreened. All electrons are taken to have one mean free path λ, which isn't calculated. Correlations that make electrons heavier are left out."], "structure": {"cell": {"a": 5.263, "b": 5.297, "c": 7.54}, "sites": [["Hf", "4e", 0, 0.25, 0.6196], ["Mo", "4c", 0.25, 0.25, 0.25], ["Al", "4a", 0, 0, 0]], "relaxed_in": "r²SCAN", "starting_structure": "a calculated one from the Open Quantum Materials Database"}, "values": {"plasma_frequency_eV": 4.27, "rms_fermi_velocity_1e5_m_per_s": 4.16, "resistivity_times_mean_free_path_1e-16_ohm_m2": 12.3, "lowest_plasma_frequency_eV": 4.05, "highest_plasma_frequency_eV": 4.49, "resistivity_times_mean_free_path_along_best_axis_1e-16_ohm_m2": 11.5, "resistivity_times_mean_free_path_along_worst_axis_1e-16_ohm_m2": 13.0}, "ground_state": {"method": "r²SCAN", "program": "dft", "energy_above_hull_meV_per_atom": 13, "magnetic_order": "none"}, "notes_on_the_results": {"notes": ["The plasma frequency is 4.49 eV along c, 4.27 along a and 4.05 along b, with a root mean square of 4.27. On their own k-mesh, these sums have 0.71 states per eV and atom at the Fermi level.", "The resistivity times λ is 11.5 × 10⁻¹⁶ Ω m² along c, 12.5 along b and 13.0 along a, with a harmonic mean of 12.3."]}, "run_times": {"this_property": ["r²SCAN single point with band energies, 2 runs (6 atoms, 432 k-points): 14 s (bands at 125 k-points) and 21 s (bands at 298 k-points) on 4 vCPUs (AMD EPYC).", "r²SCAN single point with band energies, 3 runs (6 atoms, 432 k-points): from 9 s (bands at 320 k-points) to 13 s (bands at 795 k-points) on 16 vCPUs (AMD EPYC), summing to 32 s.", "BoltzTraP2, band interpolation and Boltzmann transport, 3 runs (6 atoms, 4 bands): from 5 s (125 irreducible k-points) to 7 s (795 irreducible k-points) on 4 vCPUs (AMD EPYC), summing to 17 s.", "Together these used 12 vCPU-minutes."]}}